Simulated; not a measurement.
{"formula": "BaRu2Ge2B", "space_group": "P4/mmm", "property": "Mössbauer parameters", "of": {"nucleus": "99Ru"}, "method": {"name": "r²SCAN", "program": "dft", "known_error": "In our tests its isomer shifts missed 11 measured ones by 0.06 mm/s on average, of a range of 1.9."}, "notes": ["The parameters are for atoms at rest. Velocities are for the γ ray of 89.4 keV. The coupling is eQVzz, for the excited level's tabulated quadrupole moment Q of +231 mb (Stone, IAEA, INDC(NDS)-0833, 2021).", "The isomer shift is against Ru metal, from the density at the nucleus by a straight line that is fitted to the measured shifts of 11 sites. Four of those are complex ions, which we calculated in salts of our own choice. We haven't compared this nucleus's calculated couplings with measured ones.", "Where the asymmetry is near 1, the signs and Vzz's axis say little."], "values": {"sites": {"Ru": {"isomer_shift_mm_per_s": -0.36, "quadrupole_coupling_mm_per_s": -0.29, "Vzz_1e21_V_per_m2": -3.75, "asymmetry": 0.87, "Vzz_axis": "at right angles to c (towards a neighbouring B)"}}}, "structure": {"cell": {"a": 4.174, "c": 6.377}, "sites": [["Ba", "1a", 0, 0, 0], ["Ru", "2e", 0, 0.5, 0.5], ["Ge", "2h", 0.5, 0.5, 0.2684], ["B", "1b", 0, 0, 0.5]], "relaxed_in": "r²SCAN", "starting_structure": "a calculated one from the Alexandria database"}, "ground_state": {"method": "r²SCAN", "program": "dft", "energy_above_hull_meV_per_atom": 58, "magnetic_order": "none"}, "notes_on_the_results": {"notes": ["By Löwdin's projections, Ru's d orbitals hold 7.36 electrons, and dxy + dx²−y² − (dxz + dyz)/2 − dz² is +0.29, with z along the axis of Vzz. These counts move charge from anions to cations, so they compare only between sites with like neighbours, and to about 0.03 electron. A positive imbalance makes Vzz more positive, but uneven p orbitals, which aren't counted, often outweigh it."]}, "run_times": {"this_property": ["r²SCAN single point with electric field gradients (6 atoms, 3,528 k-points): 13 s on 16 vCPUs (AMD EPYC).", "r²SCAN single point with electric field gradients (6 atoms, 1,690 k-points): 19 s on 4 vCPUs (AMD EPYC).", "r²SCAN single point (6 atoms, 810 k-points): 15 s on 4 vCPUs (AMD EPYC).", "Together these used 5.7 vCPU-minutes."]}}